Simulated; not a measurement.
{"formula": "Rb2PuO5", "space_group": "P4/mmm", "property": "magnetic ground state among collinear orders", "method": {"name": "r²SCAN", "program": "dft", "known_error": "On compounds of Ce, Yb and the actinides in our tests, it told rightly whether a magnet has a net moment or is an antiferromagnet in 29 of 41, and gave moments to 30 of 43 that have no magnetic order."}, "notes": ["The moments are spins alone, and a site's is that within a sphere whose radius is about 0.4 of its atom's shortest bond.", "A label such as O1 counts that element's sites, in the structure's order.", "The values with spin–orbit coupling rest on a further run, with no atom moved and the spins started along c. All the others leave it out. A small change in an actinide's spin doesn't show that the coupling matters little.", "A partly filled 5f shell has several states in r²SCAN, and a calculation can end in one that is up to 0.1 eV per atom above the lowest, with another gap and another ranking of the magnetic orders.", "The moments on plutonium are the spins alone, without the orbital moment, which opposes the spin and is usually as large or larger. The real moments on plutonium, and their order, may be quite different, or they may vanish.", "r²SCAN can give a metal moments that are too large, or that the real one lacks, and can choose the wrong order."], "caution": "Some of these results are doubtful; see the notes after them.", "values": {"magnetic_order": "ferromagnetic", "kind_of_order_is_decided_in_this_method": false, "net_moment_μB_per_formula_unit": 2.0, "magnetisation_T": 0.14, "site_moments_μB": {"Pu": 1.08, "O1": 0.21, "O2": 0.08}, "spin_polarisation_at_fermi_level_percent": -100, "whole_band_gap_of_the_insulating_spin_eV": 2.28, "with_spin_orbit": {"sizes_of_spin_moments_μB": {"Pu": 1.07, "O": 0.06}, "net_spin_moment_μB_per_formula_unit": 1.73}, "without_it_on_the_same_k_points": {"sizes_of_spin_moments_μB": {"Pu": 1.08, "O": {"from": 0.08, "to": 0.21}}, "net_spin_moment_μB_per_formula_unit": 2.0}, "list_of_orders": [{"order": "parallel spins", "energy_meV_per_magnetic_atom": 0}, {"order": "spins opposed in none of the Pu–Pu pairs at 4.31 Å and half at 6.25 Å", "energy_meV_per_magnetic_atom": 1.8}, {"order": "spins opposed in none of the Pu–Pu pairs at 4.31 Å and all at 6.25 Å", "energy_meV_per_magnetic_atom": 4.0}, {"order": "spins opposed in half of the Pu–Pu pairs at 4.31 Å and none at 6.25 Å", "energy_meV_per_magnetic_atom": 30}, {"order": "spins opposed in all of the Pu–Pu pairs at 4.31 Å and none at 6.25 Å", "energy_meV_per_magnetic_atom": 82}]}, "structure": {"cell": {"a": 6.246, "c": 4.308}, "sites": [["Rb", "2e", 0, 0.5, 0.5], ["Pu", "1a", 0, 0, 0], ["O", "1b", 0, 0, 0.5], ["O", "4j", 0.2109, 0.2109, 0]], "relaxed_in": "r²SCAN", "starting_structure": "a calculated one from the Alexandria database"}, "ground_state": {"method": "r²SCAN", "program": "dft", "energy_above_hull_meV_per_atom": 84}, "notes_on_the_results": {"notes": ["By their coarse meshes of k-points, the list's energies can be several meV off.", "The polarisation is averaged over about 0.1 eV, and is negative since it favours the minority spin.", "The magnetic order is undecided, since the lowest states are too close to rank with confidence. One of them has opposed spins and no net moment, and the values are for another. The pairs that O bridges at over 140° are Pu–O–Pu at 4.31 Å (180°).", "This is the lowest state found from 12 collinear starts. The list's distances and energies, per Pu, are from rougher runs with fewer k-points, on the structure relaxed from parallel spins. With the full k-points, and relaxed only where that promised a gain, the best other state lies 0.7 meV per Pu higher. The list leaves out further states, from +59 up.", "It is a half-metal, with its gap in the majority spin. r²SCAN puts the filled 5f levels of plutonium too high and the empty ones too low, which can close a gap, and then makes its magnetic order and spin polarisation unreliable. Such salts are usually insulators, so the real crystal may well have a gap."]}}